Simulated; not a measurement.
{"formula": "YAg2F5", "space_group": "Pnma", "property": "relaxed structure and formation energy", "method": {"name": "r²SCAN", "program": "dft", "known_error": "On oxides and halides in our tests, it missed measured formation enthalpies by 0.07 eV per atom and volumes by 1% on average. Its competing phases and elements may have used any of our builds. Put on one zero, their energies agreed within 0.13 meV per atom in nine of ten, but about one magnetic run in fifty ended in another state."}, "notes": ["A learned potential took the relaxation's first steps, and DFT finished it. No distortion of lower symmetry was looked for, except any that an order of spins or orbitals brings, so the crystal may be unstable against one.", "The hull is built from a list of measured and predicted phases of these elements, in the same method. Most of those were relaxed by a learned potential and then loosely by DFT, which in a few left the potential's cell as it was.", "In our tests the cohesive energies of 22 transition metals missed by 0.4 eV per atom on average, and a compound carries its elements' errors in proportion.", "A label such as F1 counts that element's sites, in the structure's order.", "The formation energy is relative to fcc Ag, hcp Y (ferromagnetic in r²SCAN, unlike the real metal; the moments lower that metal by about 40 meV per Y atom) and F₂ molecules.", "Our list of phases has no other structure of this formula, so none was compared.", "r²SCAN puts Cu's and Ag's filled d levels too high, so such a compound's gap is typically 1 to 2 eV too narrow, and can close."], "structure": {"cell": {"a": 10.025, "b": 7.125, "c": 6.195}, "sites": [["Ag", "8d", 0.1693, 0.0053, 0.0419], ["Y", "4c", 0.0064, 0.25, 0.5733], ["F", "4c", 0.0093, 0.25, 0.9289], ["F", "4c", 0.1779, 0.25, 0.3572], ["F", "4c", 0.2923, 0.25, 0.8221], ["F", "8d", 0.082, 0.5377, 0.6546]], "relaxed_in": "r²SCAN", "before_relaxation": {"source": "a calculated one from the Alexandria database", "space_group": "Pnma", "cell": {"a": 10.369, "b": 7.168, "c": 6.391}, "sites": [["Ag", "8d", 0.1708, 0.0028, 0.0332], ["Y", "4c", 0.006, 0.25, 0.5727], ["F", "4c", 0.0148, 0.25, 0.9224], ["F", "4c", 0.1746, 0.25, 0.3619], ["F", "4c", 0.2988, 0.25, 0.8189], ["F", "8d", 0.082, 0.5379, 0.6497]]}}, "values": {"formation_energy_eV_per_atom": -2.792, "energy_above_hull_meV_per_atom": 37, "cohesive_energy_eV_per_atom": 4.57, "band_gap_eV": 2.3, "gap_is_direct": true, "least_direct_gap_eV": 2.3, "density_g_per_cm3": 6.0, "volume_Å3_per_atom": 13.83, "magnetic_order": "none", "dimensions_of_bonding": 3, "is_polar": false, "nearest_neighbours_Å": {"Y–F": 2.18, "Ag–F": 2.47}, "neighbours": {"Ag": "8 F at 2.47 to 2.64 Å [1 more F at 3.15 Å]", "Y": "7 F at 2.18 to 2.25 Å", "F1": "1 Y at 2.20 Å and 4 Ag (2 at 2.47 and 2 at 2.56 Å)", "F2": "1 Y at 2.18 Å and 4 Ag (2 at 2.62 and 2 at 2.64 Å)", "F3": "1 Y at 2.24 Å and 4 Ag (2 at 2.53 and 2 at 2.54 Å)", "F4": "2 Y at 2.24 and 2.25 Å (110° apart) and 2 Ag at 2.57 and 2.60 Å"}, "shortest_distances_of_other_pairs_Å": {"Ag–Ag": 3.44, "Ag–Y": 3.48, "Y–Y": 3.68}, "lowest_mixture_of_other_formulas": [{"formula": "YAgF4", "space_group": "Pnma", "share_of_atoms": 0.75, "formation_energy_eV_per_atom": -3.386, "structure_is_by_analogy": true}, {"formula": "AgF", "space_group": "P6_3/mmc", "share_of_atoms": 0.25, "formation_energy_eV_per_atom": -1.159, "structure_is_from": "our own calculations"}], "energy_above_that_mixture_meV_per_atom": 37}, "notes_on_the_results": {"notes": ["Through its 8 F, Ag shares faces with 4 Ag, edges with 1 Ag and 4 Y, and corners with 6 Ag and 2 Y. Through its 7 F, Y shares edges with 8 Ag and 2 Y, and corners with 4 Ag.", "The AgF in the mixture lies 20 meV per atom below a measured form, which is in space group Fm-3m (COD 9008598).", "No moments survive from a start with parallel spins.", "The band gap is direct, at Γ."]}, "run_times": {"relaxation_and_ground_state": ["The learned potential PET-MAD, first guess at the structure, which DFT may not use (32 atoms): 17 s on 4 vCPUs (AMD EPYC).", "r²SCAN single point (32 atoms, 24 k-points, spin-polarised): 26 s on 4 vCPUs (AMD EPYC).", "r²SCAN single point (32 atoms, 90 k-points): 12 s on 16 vCPUs (AMD EPYC).", "r²SCAN relaxation (32 atoms, 24 k-points, 6 steps): 15 s on 16 vCPUs (AMD EPYC).", "r²SCAN single point with band energies (32 atoms, 24 k-points, bands at 57 k-points): 19 s on 16 vCPUs (AMD EPYC).", "r²SCAN single point with band energies (32 atoms, 24 k-points, bands at 4 k-points): 20 s on 4 vCPUs (AMD EPYC).", "Together these used 16 vCPU-minutes."]}}